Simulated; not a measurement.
{"film": "amorphous In₂O₃", "defect": "one H in an oxygen vacancy", "method": "Plane-wave PAW DFT in VASP 6.6.1, with the potentials In_d, Ga_d_GW, Zn, O and H, at 450 eV, in a periodic amorphous cell of about 72 metal atoms, made self-consistent at the one k-point (¼, ¼, ¼). Each run begins with a rough one in PBEsol, which in a charged cell gives a BRMIX warning, as it starts from neutral atoms. Every run is a single point at a structure that r²SCAN relaxed in our DFT code, in a cell that a learned potential had quenched. A defect's structure is a minimum from a search about one site. It needn't be the lowest there, nor its charge the stable one. The cell has one defect for about 100 O, and a uniform background cancels any charge. Its O are matched to the perfect film's by the least movement, which also names any vacant site, and a distance from the defect is from the nearest of that site and its H. r²SCAN and LAK are meta-GGAs, and HSE06 is a screened hybrid. A quadrupole coupling, as NMR sees it, is C_Q = eQV_zz/h, where V_zz is the largest principal value in size of the electric field gradient at the nucleus, with the atoms at rest and no spin. η is that tensor's asymmetry, from 0 to 1, and near 1 the sign of C_Q means little. Q is 2.85783 for ²H, −25.58 for ¹⁷O, 772 for ¹¹⁵In, 107 for ⁷¹Ga and 122 for ⁶⁷Zn, in mb (Pyykkö, Mol. Phys. 116, 1328, 2018), the last good to 8%. The cores are frozen, so their polarisation is left out. The atoms described are any H, any hydroxyl's O, the nearest metal to any H on metal and, where electrons are trapped, the nearby metal or pair of metals whose spheres gain most s electrons in r²SCAN. Beside an H, those must also match the metals that hold the electrons in our DFT code. If that leaves no O or no metal, the most changed one is added, which is that within 4 Å whose 1s level the defect moves most, up or down. In, Ga and Zn count as bonded to O within 2.65, 2.35 and 2.5 Å, and to H within 2.45, 2.2 and 2.25, and H to O within 1.3.", "film's_making": "The film is modelled by 7 cubic, periodic and stoichiometric cells of 180 atoms, with no surface and no hydrogen of their own. A learned potential cooled each from a melt, at 30 K/ps from 1,900 to 700 K, at no pressure. Most compositions were cooled more slowly, but those like this one then tend to crystallise. 5 more of this film's cells were dropped for beginning to crystallise. r²SCAN relaxed the cells to zero pressure, though a cube keeps a shear stress of about 1 GPa, and aged them: it put a vacancy (neutral, and +2) or a proton at each O, or a hydride beside each metal atom, relaxed, undid that and relaxed again, and kept any form that was over 0.04 eV lower with no O–O or metal–metal bond. A wider search can still find lower ones. A sputtered or ALD film isn't made so, and its structure may differ.", "known_errors": "Against PySCF's r²SCAN with all electrons in 11 small molecules, the gradients at In, Ga and Zn were on average 10 to 12% too small with the usual potentials, and 2 to 4% with semicore ones, which free the next s and p shells. With either they were about 4% too small at O, and 3% too large at H. In four cells of amorphous InGaZnO₄, semicore potentials raised In's by 10%, Ga's by 9% and Zn's by 4%. No value here is corrected for that. In five defects' cells with the usual potentials, a cutoff of 600 eV or four k-points moved an element's in r²SCAN by under 1% on average. No larger cell was tried, and no second code has repeated a film.", "lab_check": "Against seven measured couplings of Zn, Ga and O in crystalline oxides and hydroxides, r²SCAN's median miss was 20%, which misses our bar of 15%, LAK's 20% and HSE06's 18%. r²SCAN's were 20 to 26% too small at three Ga, 43% at the one Zn, and up to 17% too large at three O. With semicore potentials, which we tried afterwards, its median miss was 18%. We found none at In or H, or in a film.", "series": "Quadrupole couplings: single H atoms in oxygen vacancies in amorphous In₂O₃", "cell": {"name": "cell 3, site 165", "atoms_with_no_defect": "In72 O108", "side_Å": 13.46, "film's_density_g/cm³": 6.77}, "charge": "−1", "hydrogen_is": "H on metal", "metals_about_the_vacant_site_in_the_perfect_film": "In3", "atoms_within_4_Å_of_the_defect_or_described_below,_by_their_numbers_in_this_cell,_xyz_in_Å": "the vacant site: -0.43 0.56 -0.60; H 179: 0.00 0.00 0.00; In 43: 0.65 1.24 1.06; In 18: -2.31 -0.58 -1.49; In 71: -1.75 2.65 -0.78; O 131: -2.45 -1.32 0.51; O 158: 1.66 0.19 -2.47; O 135: 1.92 -0.16 2.24; O 150: -0.91 1.19 2.61; O 159: -0.33 3.20 0.89; O 146: -3.05 1.68 0.56; O 98: 1.45 -2.53 -1.01; O 138: -0.03 3.33 -1.89; O 103: 2.19 2.21 -0.04; In 0: 2.39 -1.93 0.77; In 57: 0.61 -1.50 -2.82; In 59: -1.16 -2.75 1.35; O 84: 0.85 -2.81 1.93; In 8: -2.88 0.15 2.05; O 89: -1.34 -2.42 -2.52; O 118: -2.52 2.56 -2.88; O 124: -1.61 -1.34 3.15; O 127: 3.73 -0.62 -0.24; In 70: 3.31 1.07 -1.56; O 141: -0.24 -0.25 -4.36; In 67: -2.04 0.85 -4.10; In 33: 1.12 4.18 -0.34; In 23: 0.04 -0.08 3.98", "about_this_form": ["In r²SCAN this form's highest filled level lies over the conduction edge or within 0.3 eV of it, so in a larger cell the band may take its electrons.", "Its H is bonded as at charge +1, and metals nearby trap the two further electrons. Except in Ga-rich films with no In, such forms nearly always lie over their site's form at +1 in HSE06, even with the Fermi level at the conduction edge.", "The film doesn't go back once this defect is undone, so its changes include a lasting rearrangement."], "nuclei": [{"nucleus": "²H of atom 179", "is": "an H on metal", "neighbours_(and_how_many_O_each_metal_has)": "In at 1.76 Å (4 O); nearest O at 2.83 and 2.96 Å", "C_Q_MHz": {"r²SCAN": 0.057, "LAK": 0.06, "HSE06": 0.058}, "η": {"r²SCAN": 0.06, "LAK": 0.06, "HSE06": 0.06}}, {"nucleus": "¹⁷O of atom 118", "is": "the most changed O within 4 Å", "neighbours_(and_how_many_O_each_metal_has)": "In at 2.15 Å (5 O), In at 2.17 Å (5 O), In at 2.25 Å (5 O), In at 2.37 Å (6 O)", "from_the_defect_Å": 3.68, "in_the_perfect_film": "In at 2.11 Å (5 O), In at 2.23 Å (6 O), In at 2.23 Å (6 O), In at 2.36 Å (5 O)", "moved_from_there_Å": 0.71, "in_the_perfect_film_in_r²SCAN": {"C_Q_MHz": -2.06, "η": 0.73}, "C_Q_MHz": {"r²SCAN": 3.27, "LAK": 3.04, "HSE06": 3.4}, "η": {"r²SCAN": 0.65, "LAK": 0.69, "HSE06": 0.7}}, {"nucleus": "¹¹⁵In of atom 43", "is": "the nearest metal to an H on metal", "neighbours": "O at 2.13, 2.19, 2.20 and 2.23 Å; H at 1.76 Å; nearest metal In at 3.26 Å", "from_the_defect_Å": 1.76, "in_the_perfect_film": "O at 2.09, 2.11, 2.16, 2.19 and 2.19 Å; nearest metal In at 3.11 Å", "moved_from_there_Å": 0.06, "in_the_perfect_film_in_r²SCAN": {"C_Q_MHz": 137, "η": 0.4}, "C_Q_MHz": {"r²SCAN": -229, "LAK": -226, "HSE06": -237}, "η": {"r²SCAN": 0.66, "LAK": 0.67, "HSE06": 0.66}}, {"nucleus": "¹¹⁵In of atom 18", "is": "a metal with a share of the trapped electrons", "neighbours": "O at 2.07, 2.13 and 2.32 Å; nearest metal In at 2.99 Å", "from_the_defect_Å": 2.37, "in_the_perfect_film": "O at 2.03, 2.15, 2.17, 2.23, 2.33 and 2.39 Å; nearest metal In at 3.02 Å", "moved_from_there_Å": 2.44, "s_electrons_gained_in_r²SCAN": 0.22, "in_the_perfect_film_in_r²SCAN": {"C_Q_MHz": -313, "η": 0.52}, "C_Q_MHz": {"r²SCAN": -376, "LAK": -393, "HSE06": -405}, "η": {"r²SCAN": 0.64, "LAK": 0.6, "HSE06": 0.61}}], "other_atoms_within_4_Å": {"columns": "the atom (and its neighbours), its distance from the defect in Å, C_Q in MHz in the perfect film in r²SCAN, the same here in r²SCAN, LAK and HSE06, and η here in r²SCAN", "rows": ["In 71 (5 O, was 6 O) 2.47 -86 -233 -231 -251 0.95", "O 131 (In4, was In3) 2.83 -5.02 3.38 3.18 3.50 0.57", "O 158 (In3) 2.83 3.60 4.25 3.77 4.60 0.58", "O 135 (In4, was In3) 2.96 -4.52 -4.26 -4.00 -4.53 0.51", "O 150 (In4) 3.01 -3.05 -3.10 -3.00 -3.21 0.44", "O 159 (In4) 3.03 -2.36 -2.81 -2.73 -2.92 0.19", "O 146 (In3, was In4) 3.07 2.30 5.50 5.08 5.80 0.83", "O 98 (In3) 3.08 5.42 3.91 3.64 4.15 0.36", "O 138 (In3) 3.08 4.24 3.53 3.19 3.75 0.22", "O 103 (In4) 3.11 2.19 1.56 1.41 1.69 0.94", "In 0 (5 O) 3.17 118 188 186 196 0.77", "In 57 (5 O) 3.20 -255 324 321 339 0.91", "In 59 (5 O) 3.28 -223 -135 -135 -146 0.82", "O 84 (In3) 3.51 4.89 4.61 4.20 4.90 0.52", "In 8 (6 O) 3.54 -140 101 100 109 0.37", "O 89 (In4, was In3) 3.66 5.06 2.18 2.00 2.27 0.73", "O 124 (In4) 3.78 -2.39 -1.47 -1.47 -1.52 0.81", "O 127 (In3) 3.79 5.64 5.43 5.05 5.72 0.40", "In 70 (6 O) 3.81 -131 -65 -64 -68 0.90", "O 141 (In4) 3.86 2.75 2.59 2.41 2.65 0.89", "In 67 (5 O) 3.86 -184 -133 -131 -140 0.96", "In 33 (6 O) 3.94 -215 -161 -160 -169 0.91", "In 23 (6 O, was 5 O) 3.98 320 -298 -296 -315 0.66"]}, "run_times": ["r²SCAN ground state, with core levels and field gradients, in VASP, 2 runs (180 atoms): 461 to 528 s each on 16 vCPUs (Intel Xeon).", "LAK ground state, with core levels and field gradients, in VASP (180 atoms): 791 s on 16 vCPUs (Intel Xeon).", "HSE06 ground state, with core levels and field gradients, in VASP (180 atoms): 3,619 s on 16 vCPUs (AMD EPYC)."]}